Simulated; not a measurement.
{"formula": "TlNdMo2O8", "space_group": "P4/nnc", "property": "relaxed structure and formation energy", "method": {"name": "r²SCAN", "program": "our DFT code", "known_error": "On compounds of trivalent lanthanides with 4f in the core in our tests, it missed measured volumes by 1.5% and five formation enthalpies by 0.1 eV per atom on average. Its competing phases and elements may have used one too. Put on one zero, their energies agreed within 0.13 meV per atom in nine of ten, but about one magnetic run in fifty ended in another state."}, "notes": ["A learned potential took the relaxation's first steps, and DFT finished it. No distortion of lower symmetry was looked for, except any that an order of spins or orbitals brings, so the crystal may be unstable against one.", "The values with spin–orbit coupling rest on a further run, with no atom moved. All the others leave it out. In our tests on six compounds, our DFT code and VASP differed by 0.01 eV per atom on average in the coupling's effect on the formation energy.", "The hull is built from a list of measured and predicted phases of these elements, in the same method. Most of those were relaxed by a learned potential and then loosely by DFT, which in a few left the potential's cell as it was.", "Through its 8 O, Tl shares edges with 4 Nd, and corners with 8 Mo. Through its 8 O, Nd shares edges with 4 Tl, and corners with 8 Mo. Through its 4 O, Mo shares corners with 4 Tl and 4 Nd.", "Our list of phases has no other structure of this formula, so none was compared.", "Nd is calculated as trivalent, with its 4f electrons held in the core, so their moment and levels are left out. Its PAW file is pslibrary's, regenerated with an added f projector that was set by agreement with VASP.", "Holding 4f in the core leaves false steps in formation energy from one lanthanide to the next. In our tests against measurement, and relative to La₂O₃, the sesquioxides in plain r²SCAN are bound too weakly by 0.4 eV for each Pr, 0.25 for Nd and 0.1 for Sm, and too strongly by up to 0.1 for Tb to Er and 0.2 for Tm. Gd's and Lu's, with 4f in the valence, are 0.15 and 0.2 too weak on that scale. The steps are smaller in alloys. The energy above the hull mostly cancels these steps. A frozen 4f shell overstates the lanthanides' contraction. In our r²SCAN tests against measured cells, insulators' volumes were typically 2% too large with Pr or Nd and 1 to 2% too small with Dy to Tm, against 0.5% too large with Y, La or Lu.", "The gap in r²SCAN is usually too narrow, but the 4f levels that are left out, above all Pr's and Tb's, can really lie inside a wide gap, and make the real one narrower still.", "Its values with spin–orbit coupling are our DFT code's without it, plus the changes that VASP finds in r²SCAN, since our DFT code can't add it with our PAW files that hold 4f electrons in the core."], "structure": {"origin_choice": 2, "cell": {"a": 6.291, "c": 9.58}, "sites": [["Tl", "2a", 0.25, 0.25, 0.25], ["Nd", "2b", 0.25, 0.25, 0.75], ["Mo", "4d", 0.25, 0.75, 0], ["O", "16k", 0.0569, 0.6341, 0.1107]], "relaxed_in": "r²SCAN", "before_relaxation": {"source": "a calculated one from the Materials Project", "space_group": "P4/nnc", "origin_choice": 2, "cell": {"a": 6.411, "c": 9.707}, "sites": [["Tl", "2a", 0.25, 0.25, 0.25], ["Nd", "2b", 0.25, 0.25, 0.75], ["Mo", "4d", 0.25, 0.75, 0], ["O", "16k", 0.0538, 0.6393, 0.1107]]}}, "values": {"formation_energy_eV_per_atom": -2.429, "energy_above_hull_meV_per_atom": 0, "band_gap_eV": 3.8, "gap_is_direct": false, "least_direct_gap_eV": 3.82, "density_g_per_cm3": 5.86, "volume_Å3_per_atom": 15.8, "magnetic_order_without_4f_moments": "none", "formation_energy_with_spin_orbit_eV_per_atom": -2.413, "band_gap_with_spin_orbit_eV": 3.75, "least_direct_gap_with_spin_orbit_eV": 3.77, "dimensions_of_bonding": 3, "is_polar": false, "nearest_neighbours_Å": {"Mo–O": 1.77, "Nd–O": 2.46, "Tl–O": 3.02}, "neighbours": {"Tl": "8 O at 3.02 Å", "Nd": "8 O at 2.46 Å [NdO₈ square antiprism]", "Mo": "4 O at 1.77 Å [MoO₄ tetrahedron]", "O": "1 Mo at 1.77 Å, 1 Nd at 2.46 Å and 1 Tl at 3.02 Å"}, "shortest_distances_of_other_pairs_Å": {"Tl–Mo": 3.95, "Nd–Mo": 3.95}, "lowest_mixture_of_other_formulas": [{"formula": "Nd2Mo3O12", "space_group": "C2/c", "share_of_atoms": 0.708, "formation_energy_eV_per_atom": -2.709, "structure_is_from": "the Materials Project"}, {"formula": "Tl2MoO4", "space_group": "C2", "share_of_atoms": 0.292, "formation_energy_eV_per_atom": -1.676, "structure_is_from": "the Materials Project"}], "energy_above_that_mixture_meV_per_atom": -22}, "notes_on_the_results": {"notes": ["The formation energy is relative to hcp Tl, double hcp Nd, bcc Mo and O₂ molecules.", "The relaxed crystal is itself among the listed phases, one from the Materials Project, and the Materials Project or the COD lists a sample in its space group.", "No moments survive from a start with parallel spins.", "The band gap is indirect, from A to a point near k = (0.5, 0.5, 0.25). At their nearest, the two edges' k-points lie 0.16 Å⁻¹ apart. The least direct gap lies at a point near k = (0.5, 0.5, 0.28). Here k is in the reciprocal axes of the conventional cell.", "In VASP's r²SCAN, the gap with spin–orbit coupling is 3.75 eV, against 3.80 eV without it."]}, "run_times": {"relaxation_and_ground_state": ["The learned potential PET-OMat, first guess at the structure, which DFT may not use (24 atoms): 9 s on 4 vCPUs (AMD EPYC).", "Our DFT code, r²SCAN single point (24 atoms, 36 k-points, spin-polarised): 26 s on 4 vCPUs (AMD EPYC).", "Our DFT code, r²SCAN relaxation, 2 runs (24 atoms): 8 s (100 k-points, 2 steps) and 11 s (36 k-points, 7 steps) on 16 vCPUs (AMD EPYC).", "Our DFT code, r²SCAN single point with band energies (24 atoms, 36 k-points, bands at 43 k-points): 13 s on 16 vCPUs (AMD EPYC).", "Our DFT code, r²SCAN single point with band energies (24 atoms, 36 k-points, bands at 15 k-points): 20 s on 4 vCPUs (AMD EPYC)."]}}